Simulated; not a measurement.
{"formula": "Ti2Co3Zn2", "space_group": "R-3m", "property": "altermagnetism and spin splitting", "method": {"name": "r²SCAN", "program": "dft", "known_error": "Its classing of a given order agreed with a second analysis for all 137 antiferromagnets in our tests, so it is as sure as the calculated order and structure."}, "notes": ["The remaining notes are on the crystal's structure and ground state.", "r²SCAN puts the magnetic metals Cr, Fe and Co too low in energy beside many of their compounds, so one that has been made can seem unstable, most of all where that element is among its competing phases.", "r²SCAN can give a metal moments that are too large, or that the real one lacks, and can choose the wrong order."], "values": {"is_altermagnet": false, "largest_spin_moment_within_a_sphere_μB": 1.08}, "structure": {"cell": {"a": 4.128, "c": 18.911}, "sites": [["Ti", "6c", 0, 0, 0.3862], ["Co", "3a", 0, 0, 0], ["Co", "6c", 0, 0, 0.2581], ["Zn", "6c", 0, 0, 0.1318]], "relaxed_in": "r²SCAN", "starting_structure": "a calculated one from the Alexandria database"}, "ground_state": {"method": "r²SCAN", "program": "dft", "energy_above_hull_meV_per_atom": 116, "magnetic_order": "antiferromagnetic"}, "notes_on_the_results": {"notes": ["In the calculated order, spins are parallel out to 4.13 Å, and opposed in all of the Co2–Co2 pairs at 4.20 Å and in all of the Co1–Co2 pairs at 4.88 Å. An element's sites are numbered as they come in the structure. The real crystal's pattern can be another.", "It isn't an altermagnet, since a translation takes one spin's atoms to the other's, which makes the two spins' bands the same at every k-point. None of the orders that were searched is one."]}}